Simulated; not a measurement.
{"formula": "AgNi2F6", "space_group": "P4_2/mnm", "property": "band gap", "method": {"name": "HSE06, without phonons or spin–orbit coupling", "program": "dft", "known_error": "In our tests on 44 magnetic insulators of 3d metals, HSE06 missed the measured gap, mostly an edge of absorption, by 0.7 eV on average, and was usually too wide."}, "notes": ["HSE06 can hold up moments and open a false gap in a compound that is really a metal, as many with one d electron or a mixed valence are.", "The remaining notes are on the crystal's structure and ground state.", "r²SCAN+U can choose the wrong magnetic order, or give one to a crystal that really has none."], "structure": {"cell": {"a": 4.727, "c": 9.803}, "sites": [["Ag", "2a", 0, 0, 0], ["Ni", "4e", 0, 0, 0.3311], ["F", "4f", 0.3137, 0.3137, 0], ["F", "8j", 0.2942, 0.2942, 0.3168]], "relaxed_in": "r²SCAN+U (U = 2.4 eV on Ni)", "starting_structure": "a calculated one from the Alexandria database"}, "values": {"band_gap_eV": 2.0, "gap_type": "indirect", "valence_top_at": "X", "conduction_bottom_at": "M", "least_direct_gap_eV": 2.04, "least_direct_gap_at": "M", "sizes_of_the_largest_moments_within_atomic_spheres_μB": {"Ni": 1.74, "Ag": 0.63}}, "ground_state": {"method": "r²SCAN+U", "program": "dft", "energy_above_hull_meV_per_atom": 43, "band_gap_eV": 0.44, "magnetic_order": "antiferromagnetic"}, "run_times": {"this_property": ["HSE06 single point with band energies (18 atoms, 75 k-points, bands at 5 k-points, spin-polarised): 84 s on 16 vCPUs (AMD EPYC)."]}}